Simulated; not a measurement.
{"series": "Wet etching by HF, with 1 further water molecule: Ge(GeH₃)–GeH₃, with H or OH on the centre", "what_changes": "the number of OH groups on the centre", "about": "These values are gathered from the members' own records, and the series may have further members that aren't given here. A pair of members is compared in the methods that have both. The methods disagree on it if two put it in opposite orders, each by more than any stated margin, and it's otherwise too close to tell if one is within that margin. Signs are counted likewise. A percentage is null where the mean size is within the margin. Agreement between methods doesn't show that they're right.", "quantities": [{"quantity": "the free-energy barrier at 25 °C, in kJ/mol, as the largest rise from the separate reactants, their complex or an intermediate", "methods_and_checks": ["Each cluster is a free molecule, whose name gives the bond that breaks after a dash, or as atoms 1 and 2 of its SMILES, and one step's rate isn't a film's etch rate. The functionals' values are def2-TZVPD single points by PySCF 2.15.1, in SMD water unless another continuum is named, on B3LYP-D4's structures, which a learned potential proposed, and with B3LYP-D4's vibrations. Any CCSD(T) is Psi4 1.11's DLPNO, with MP2's correction to the basis limit and ωB97M-V's solvation. The separate reactants are the cluster alone, and the etchant with its waters, each at 1 mol/L but for water, which is pure. Every method's barrier is along the path whose top is the lowest found by ωB97M-V, though it may start from a minimum beside that path, and every method's highest free energy is on that same path, which needn't be the lowest by the other methods. These calculations missed their check against measurements. ωB97M-V's barriers are 13 kJ/mol (17%) off on average for molecules in water, and order 49 of 53 clearly different pairs rightly, but its differences are about as far off as the measured ones are large. Against films' etch rates it's 27 kJ/mol (30%) off for Si, Ge and their compounds, and 44 (54%) too low for metals' oxides. It orders only 24 of 35 clear pairs of films rightly, and wrongly makes nitride faster than silica in dilute HF, and Ge slower than Si in H₂O₂."], "members": [{"member": "GeH₂(GeH₃)–GeH₃", "note": "Direct.", "ωB97M-V": 201.1, "PBE0-D3(BJ)": 199.4, "r²SCAN-D4": 189.5, "LC-ωPBE-D3(BJ)": 203.0, "ωB97M-V in C-PCM": 226.5}, {"member": "Ge(GeH₃)(OH)₂–GeH₃", "note": "Direct.", "ωB97M-V": 176.7, "PBE0-D3(BJ)": 177.3, "r²SCAN-D4": 166.6, "LC-ωPBE-D3(BJ)": 197.9, "ωB97M-V in C-PCM": 192.3}], "agreement": {"margin": 4.0, "all methods": {"on_each_member's_sign": {"agree": 2, "disagree": 0}, "on_each_pair's_order": {"agree": 1, "disagree": 0}}, "PBE0-D3(BJ) against ωB97M-V": {"on_each_member's_sign": {"agree": 2, "disagree": 0}, "on_each_pair's_order": {"agree": 1, "disagree": 0}, "mean_difference": -0.55, "mean_absolute_difference_as_percent_of_the_mean_size": 0.6, "mean_absolute_difference_in_changes_between_members_as_percent_of_their_mean_size": 9.4}, "r²SCAN-D4 against ωB97M-V": {"on_each_member's_sign": {"agree": 2, "disagree": 0}, "on_each_pair's_order": {"agree": 1, "disagree": 0}, "mean_difference": -10.8, "mean_absolute_difference_as_percent_of_the_mean_size": 5.7, "mean_absolute_difference_in_changes_between_members_as_percent_of_their_mean_size": 6.1}, "LC-ωPBE-D3(BJ) against ωB97M-V": {"on_each_member's_sign": {"agree": 2, "disagree": 0}, "on_each_pair's_order": {"agree": 1, "disagree": 0}, "mean_difference": 11.6, "mean_absolute_difference_as_percent_of_the_mean_size": 6.1, "mean_absolute_difference_in_changes_between_members_as_percent_of_their_mean_size": 79.1}, "ωB97M-V in C-PCM against ωB97M-V": {"on_each_member's_sign": {"agree": 2, "disagree": 0}, "on_each_pair's_order": {"agree": 1, "disagree": 0}, "mean_difference": 20.5, "mean_absolute_difference_as_percent_of_the_mean_size": 10.9, "mean_absolute_difference_in_changes_between_members_as_percent_of_their_mean_size": 40.2}}}, {"quantity": "the path's highest free energy above the separate reactants at 25 °C, in kJ/mol", "methods_and_checks": ["Each cluster is a free molecule, whose name gives the bond that breaks after a dash, or as atoms 1 and 2 of its SMILES, and one step's rate isn't a film's etch rate. The functionals' values are def2-TZVPD single points by PySCF 2.15.1, in SMD water unless another continuum is named, on B3LYP-D4's structures, which a learned potential proposed, and with B3LYP-D4's vibrations. Any CCSD(T) is Psi4 1.11's DLPNO, with MP2's correction to the basis limit and ωB97M-V's solvation. The separate reactants are the cluster alone, and the etchant with its waters, each at 1 mol/L but for water, which is pure. Every method's barrier is along the path whose top is the lowest found by ωB97M-V, though it may start from a minimum beside that path, and every method's highest free energy is on that same path, which needn't be the lowest by the other methods. These calculations missed their check against measurements. ωB97M-V's barriers are 13 kJ/mol (17%) off on average for molecules in water, and order 49 of 53 clearly different pairs rightly, but its differences are about as far off as the measured ones are large. Against films' etch rates it's 27 kJ/mol (30%) off for Si, Ge and their compounds, and 44 (54%) too low for metals' oxides. It orders only 24 of 35 clear pairs of films rightly, and wrongly makes nitride faster than silica in dilute HF, and Ge slower than Si in H₂O₂."], "members": [{"member": "GeH₂(GeH₃)–GeH₃", "ωB97M-V": 201.1, "PBE0-D3(BJ)": 199.4, "r²SCAN-D4": 189.5, "LC-ωPBE-D3(BJ)": 203.0, "ωB97M-V in C-PCM": 226.5}, {"member": "Ge(GeH₃)(OH)₂–GeH₃", "ωB97M-V": 176.7, "PBE0-D3(BJ)": 177.3, "r²SCAN-D4": 166.6, "LC-ωPBE-D3(BJ)": 197.9, "ωB97M-V in C-PCM": 192.3}], "agreement": {"margin": 4.0, "all methods": {"on_each_member's_sign": {"agree": 2, "disagree": 0}, "on_each_pair's_order": {"agree": 1, "disagree": 0}}, "PBE0-D3(BJ) against ωB97M-V": {"on_each_member's_sign": {"agree": 2, "disagree": 0}, "on_each_pair's_order": {"agree": 1, "disagree": 0}, "mean_difference": -0.55, "mean_absolute_difference_as_percent_of_the_mean_size": 0.6, "mean_absolute_difference_in_changes_between_members_as_percent_of_their_mean_size": 9.4}, "r²SCAN-D4 against ωB97M-V": {"on_each_member's_sign": {"agree": 2, "disagree": 0}, "on_each_pair's_order": {"agree": 1, "disagree": 0}, "mean_difference": -10.8, "mean_absolute_difference_as_percent_of_the_mean_size": 5.7, "mean_absolute_difference_in_changes_between_members_as_percent_of_their_mean_size": 6.1}, "LC-ωPBE-D3(BJ) against ωB97M-V": {"on_each_member's_sign": {"agree": 2, "disagree": 0}, "on_each_pair's_order": {"agree": 1, "disagree": 0}, "mean_difference": 11.6, "mean_absolute_difference_as_percent_of_the_mean_size": 6.1, "mean_absolute_difference_in_changes_between_members_as_percent_of_their_mean_size": 79.1}, "ωB97M-V in C-PCM against ωB97M-V": {"on_each_member's_sign": {"agree": 2, "disagree": 0}, "on_each_pair's_order": {"agree": 1, "disagree": 0}, "mean_difference": 20.5, "mean_absolute_difference_as_percent_of_the_mean_size": 10.9, "mean_absolute_difference_in_changes_between_members_as_percent_of_their_mean_size": 40.2}}}, {"quantity": "the free energy of the whole reaction with the neutral reagent, between separate molecules with no explicit water at 25 °C, in kJ/mol", "methods_and_checks": ["Each cluster is a free molecule, whose name gives the bond that breaks after a dash, or as atoms 1 and 2 of its SMILES, and one step's rate isn't a film's etch rate. The functionals' values are def2-TZVPD single points by PySCF 2.15.1, in SMD water unless another continuum is named, on B3LYP-D4's structures, which a learned potential proposed, and with B3LYP-D4's vibrations. Any CCSD(T) is Psi4 1.11's DLPNO, with MP2's correction to the basis limit and ωB97M-V's solvation. The separate reactants are the cluster alone, and the etchant with its waters, each at 1 mol/L but for water, which is pure.", "Against eight measured equilibria, ωB97M-V's net reactions are 28 kJ/mol (109%) too favourable for the four in which HF replaces a borate's OH, and 6 (47%) off on average for the rest.", "Against the NBS tables (Wagman et al., J. Phys. Chem. Ref. Data 11, Suppl. 2, 1982), ωB97M-V in SMD hydrates a lone HF 14 kJ/mol (43%) too weakly, and a water 4 kJ/mol (16%) too strongly, which by itself makes the side with HF too high."], "members": [{"member": "GeH₂(GeH₃)–GeH₃", "ωB97M-V": -25.9, "PBE0-D3(BJ)": -11.1, "r²SCAN-D4": -23.6, "LC-ωPBE-D3(BJ)": -20.6, "CCSD(T)": -14.6, "ωB97M-V in C-PCM": -20.6}, {"member": "Ge(GeH₃)(OH)₂–GeH₃", "ωB97M-V": -57.6, "PBE0-D3(BJ)": -43.6, "r²SCAN-D4": -58.6, "LC-ωPBE-D3(BJ)": -52.6, "CCSD(T)": -48.6, "ωB97M-V in C-PCM": -55.9}], "agreement": {"margin": 4.0, "all methods": {"on_each_member's_sign": {"agree": 2, "disagree": 0}, "on_each_pair's_order": {"agree": 1, "disagree": 0}}, "PBE0-D3(BJ) against ωB97M-V": {"on_each_member's_sign": {"agree": 2, "disagree": 0}, "on_each_pair's_order": {"agree": 1, "disagree": 0}, "mean_difference": 14.4, "mean_absolute_difference_as_percent_of_the_mean_size": 34.5, "mean_absolute_difference_in_changes_between_members_as_percent_of_their_mean_size": 2.5}, "r²SCAN-D4 against ωB97M-V": {"on_each_member's_sign": {"agree": 2, "disagree": 0}, "on_each_pair's_order": {"agree": 1, "disagree": 0}, "mean_difference": 0.65, "mean_absolute_difference_as_percent_of_the_mean_size": 4.0, "mean_absolute_difference_in_changes_between_members_as_percent_of_their_mean_size": 10.4}, "LC-ωPBE-D3(BJ) against ωB97M-V": {"on_each_member's_sign": {"agree": 2, "disagree": 0}, "on_each_pair's_order": {"agree": 1, "disagree": 0}, "mean_difference": 5.15, "mean_absolute_difference_as_percent_of_the_mean_size": 12.3, "mean_absolute_difference_in_changes_between_members_as_percent_of_their_mean_size": 0.9}, "CCSD(T) against ωB97M-V": {"on_each_member's_sign": {"agree": 2, "disagree": 0}, "on_each_pair's_order": {"agree": 1, "disagree": 0}, "mean_difference": 10.1, "mean_absolute_difference_as_percent_of_the_mean_size": 24.3, "mean_absolute_difference_in_changes_between_members_as_percent_of_their_mean_size": 7.3}, "ωB97M-V in C-PCM against ωB97M-V": {"on_each_member's_sign": {"agree": 2, "disagree": 0}, "on_each_pair's_order": {"agree": 1, "disagree": 0}, "mean_difference": 3.5, "mean_absolute_difference_as_percent_of_the_mean_size": 8.4, "mean_absolute_difference_in_changes_between_members_as_percent_of_their_mean_size": 11.4}}}]}